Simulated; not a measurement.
{"series": "A molecule breaks one of a surface atom's bonds (the etchant: HF; the surface: β-Si₃N₄(0001) with 6.0 NH₂ and 6.0 NH per nm²; the site: 1; the bond: to *NH (a back bond); the atom's end groups: F; the atom's bonds to the solid: 3; the strain, in %: 4)", "what_changes": "the proton's relay", "about": "These values are gathered from the members' own records, and the series may have further members that aren't given here. A pair of members is compared in the methods that have both. The methods disagree on it if two put it in opposite orders, each by more than any stated margin, and it's otherwise too close to tell if one is within that margin. Signs are counted likewise. A percentage is null where the mean size is within the margin. Agreement between methods doesn't show that they're right.", "quantities": [{"quantity": "the largest rise on the whole way from the reactants to the products, any desorption included, in eV", "methods_and_checks": ["Plane-wave PAW DFT on slabs in VASP 6.6.1, with no zero-point terms. A learned potential proposed the structures, r²SCAN+rVV10 converged them, and any other method is a single point on those. Where 17 saddles from the same search were set against experiments, mostly for small molecules on silicon and metals, r²SCAN+rVV10's energy from the gas was off by 0.38 eV on average (70% of their mean size), and too low in 16. Against seven measured activation energies of eliminations from silanes, halodisilanes and germanes in the gas, r²SCAN+rVV10 with zero-point terms was off by 0.18 eV on average (8%), and missed our mark on the changes between like reactions (0.28 eV off, or about 100% of their mean size). On those molecules ωB97M-V (7%) and CCSD(T) (5%) met our marks. The highest step of one atom's removal didn't predict the measured activation energies of eight whole etches of Si and SiO₂, and missed our mark. Three of those, all by halogens or their atoms, had a stage for which no path to a stable product was found, and the other five were off by 0.8 eV on average (about 80%). These checks, and any counts of repeated searches, are from calculations in our DFT code, another code. The quickest 26 of 28 steps that were searched afresh in both codes had the same sort of outcome, though in one a search found only a part of the path. Their r²SCAN+rVV10 barriers and other energies differed by a mean 0.018 eV (under 2%), and by at most 0.05 eV but for two reaction energies (0.13 and 0.28 eV), whose searches probably found different products. The other 2 weren't compared. RPBE has no dispersion term, so can put a state that dispersion binds, as it does a large adsorbed molecule, far too high. The methods' agreement is therefore also counted without it. A value “on a cluster” is a hybrid's on the slab, corrected to the named method on a cluster that is cut from it, and so isn't independent of that hybrid's."], "members": [{"member": "H₂O", "note": "Its own record lists a doubt. The bond may stay as a dative one, so this is an addition across it. It includes the relay's own desorption.", "r²SCAN+rVV10": 1.37, "CCSD(T) on a cluster": 1.59, "HSE06-D3(BJ)": 1.39, "rev-vdW-DF2": 1.33, "RPBE": 1.33, "ωB97M-V on a cluster": 1.49}, {"member": "none", "note": "Its own record lists a doubt. The bond may stay as a dative one, so this is an addition across it.", "r²SCAN+rVV10": 1.24, "CCSD(T) on a cluster": 1.49, "HSE06-D3(BJ)": 1.37, "rev-vdW-DF2": 1.24, "RPBE": 1.52, "ωB97M-V on a cluster": 1.37}], "agreement": {"margin": 0.03, "all methods but CCSD(T) on a cluster and RPBE and ωB97M-V on a cluster": {"on_each_member's_sign": {"agree": 2, "disagree": 0}, "on_each_pair's_order": {"agree": 0, "disagree": 0, "too_close_to_tell": 1}}, "all methods": {"on_each_member's_sign": {"agree": 2, "disagree": 0}, "on_each_pair's_order": {"agree": 0, "disagree": 1}}, "HSE06-D3(BJ) against r²SCAN+rVV10": {"on_each_member's_sign": {"agree": 2, "disagree": 0}, "on_each_pair's_order": {"agree": 0, "disagree": 0, "too_close_to_tell": 1}, "mean_difference": 0.075, "mean_absolute_difference_as_percent_of_the_mean_size": 5.7, "mean_absolute_difference_in_changes_between_members_as_percent_of_their_mean_size": 84.6}, "rev-vdW-DF2 against r²SCAN+rVV10": {"on_each_member's_sign": {"agree": 2, "disagree": 0}, "on_each_pair's_order": {"agree": 1, "disagree": 0}, "mean_difference": -0.02, "mean_absolute_difference_as_percent_of_the_mean_size": 1.5, "mean_absolute_difference_in_changes_between_members_as_percent_of_their_mean_size": 30.8}, "CCSD(T) on a cluster against r²SCAN+rVV10": {"on_each_member's_sign": {"agree": 2, "disagree": 0}, "on_each_pair's_order": {"agree": 1, "disagree": 0}, "mean_difference": 0.235, "mean_absolute_difference_as_percent_of_the_mean_size": 18.0, "mean_absolute_difference_in_changes_between_members_as_percent_of_their_mean_size": 23.1}, "RPBE against r²SCAN+rVV10": {"on_each_member's_sign": {"agree": 2, "disagree": 0}, "on_each_pair's_order": {"agree": 0, "disagree": 1}, "mean_difference": 0.12, "mean_absolute_difference_as_percent_of_the_mean_size": 12.3, "mean_absolute_difference_in_changes_between_members_as_percent_of_their_mean_size": 246.2}, "ωB97M-V on a cluster against r²SCAN+rVV10": {"on_each_member's_sign": {"agree": 2, "disagree": 0}, "on_each_pair's_order": {"agree": 1, "disagree": 0}, "mean_difference": 0.125, "mean_absolute_difference_as_percent_of_the_mean_size": 9.6, "mean_absolute_difference_in_changes_between_members_as_percent_of_their_mean_size": 7.7}}}, {"quantity": "the adsorption energy, in eV", "methods_and_checks": ["Plane-wave PAW DFT on slabs in VASP 6.6.1, with no zero-point terms. A learned potential proposed the structures, r²SCAN+rVV10 converged them, and any other method is a single point on those. Where 17 saddles from the same search were set against experiments, mostly for small molecules on silicon and metals, r²SCAN+rVV10's energy from the gas was off by 0.38 eV on average (70% of their mean size), and too low in 16. Against seven measured activation energies of eliminations from silanes, halodisilanes and germanes in the gas, r²SCAN+rVV10 with zero-point terms was off by 0.18 eV on average (8%), and missed our mark on the changes between like reactions (0.28 eV off, or about 100% of their mean size). On those molecules ωB97M-V (7%) and CCSD(T) (5%) met our marks. The highest step of one atom's removal didn't predict the measured activation energies of eight whole etches of Si and SiO₂, and missed our mark. Three of those, all by halogens or their atoms, had a stage for which no path to a stable product was found, and the other five were off by 0.8 eV on average (about 80%). These checks, and any counts of repeated searches, are from calculations in our DFT code, another code. The quickest 26 of 28 steps that were searched afresh in both codes had the same sort of outcome, though in one a search found only a part of the path. Their r²SCAN+rVV10 barriers and other energies differed by a mean 0.018 eV (under 2%), and by at most 0.05 eV but for two reaction energies (0.13 and 0.28 eV), whose searches probably found different products. The other 2 weren't compared. RPBE has no dispersion term, so can put a state that dispersion binds, as it does a large adsorbed molecule, far too high. The methods' agreement is therefore also counted without it. A value “on a cluster” is a hybrid's on the slab, corrected to the named method on a cluster that is cut from it, and so isn't independent of that hybrid's."], "members": [{"member": "H₂O", "note": "Its own record lists a doubt. The bond may stay as a dative one, so this is an addition across it.", "r²SCAN+rVV10": -1.45, "CCSD(T) on a cluster": -1.28, "HSE06-D3(BJ)": -1.3, "rev-vdW-DF2": -1.3, "RPBE": -0.66, "ωB97M-V on a cluster": -1.3}, {"member": "none", "note": "Its own record lists a doubt. The bond may stay as a dative one, so this is an addition across it.", "r²SCAN+rVV10": -0.82, "CCSD(T) on a cluster": -0.76, "HSE06-D3(BJ)": -0.76, "rev-vdW-DF2": -0.78, "RPBE": -0.51, "ωB97M-V on a cluster": -0.78}], "agreement": {"margin": 0.03, "all methods but CCSD(T) on a cluster and RPBE and ωB97M-V on a cluster": {"on_each_member's_sign": {"agree": 2, "disagree": 0}, "on_each_pair's_order": {"agree": 1, "disagree": 0}}, "all methods": {"on_each_member's_sign": {"agree": 2, "disagree": 0}, "on_each_pair's_order": {"agree": 1, "disagree": 0}}, "HSE06-D3(BJ) against r²SCAN+rVV10": {"on_each_member's_sign": {"agree": 2, "disagree": 0}, "on_each_pair's_order": {"agree": 1, "disagree": 0}, "mean_difference": 0.105, "mean_absolute_difference_as_percent_of_the_mean_size": 9.3, "mean_absolute_difference_in_changes_between_members_as_percent_of_their_mean_size": 14.3}, "rev-vdW-DF2 against r²SCAN+rVV10": {"on_each_member's_sign": {"agree": 2, "disagree": 0}, "on_each_pair's_order": {"agree": 1, "disagree": 0}, "mean_difference": 0.095, "mean_absolute_difference_as_percent_of_the_mean_size": 8.4, "mean_absolute_difference_in_changes_between_members_as_percent_of_their_mean_size": 17.5}, "CCSD(T) on a cluster against r²SCAN+rVV10": {"on_each_member's_sign": {"agree": 2, "disagree": 0}, "on_each_pair's_order": {"agree": 1, "disagree": 0}, "mean_difference": 0.115, "mean_absolute_difference_as_percent_of_the_mean_size": 10.1, "mean_absolute_difference_in_changes_between_members_as_percent_of_their_mean_size": 17.5}, "RPBE against r²SCAN+rVV10": {"on_each_member's_sign": {"agree": 2, "disagree": 0}, "on_each_pair's_order": {"agree": 1, "disagree": 0}, "mean_difference": 0.55, "mean_absolute_difference_as_percent_of_the_mean_size": 48.5, "mean_absolute_difference_in_changes_between_members_as_percent_of_their_mean_size": 76.2}, "ωB97M-V on a cluster against r²SCAN+rVV10": {"on_each_member's_sign": {"agree": 2, "disagree": 0}, "on_each_pair's_order": {"agree": 1, "disagree": 0}, "mean_difference": 0.095, "mean_absolute_difference_as_percent_of_the_mean_size": 8.4, "mean_absolute_difference_in_changes_between_members_as_percent_of_their_mean_size": 17.5}}}, {"quantity": "the reaction energy, in eV", "methods_and_checks": ["Plane-wave PAW DFT on slabs in VASP 6.6.1, with no zero-point terms. A learned potential proposed the structures, r²SCAN+rVV10 converged them, and any other method is a single point on those. Where 17 saddles from the same search were set against experiments, mostly for small molecules on silicon and metals, r²SCAN+rVV10's energy from the gas was off by 0.38 eV on average (70% of their mean size), and too low in 16. Against seven measured activation energies of eliminations from silanes, halodisilanes and germanes in the gas, r²SCAN+rVV10 with zero-point terms was off by 0.18 eV on average (8%), and missed our mark on the changes between like reactions (0.28 eV off, or about 100% of their mean size). On those molecules ωB97M-V (7%) and CCSD(T) (5%) met our marks. The highest step of one atom's removal didn't predict the measured activation energies of eight whole etches of Si and SiO₂, and missed our mark. Three of those, all by halogens or their atoms, had a stage for which no path to a stable product was found, and the other five were off by 0.8 eV on average (about 80%). These checks, and any counts of repeated searches, are from calculations in our DFT code, another code. The quickest 26 of 28 steps that were searched afresh in both codes had the same sort of outcome, though in one a search found only a part of the path. Their r²SCAN+rVV10 barriers and other energies differed by a mean 0.018 eV (under 2%), and by at most 0.05 eV but for two reaction energies (0.13 and 0.28 eV), whose searches probably found different products. The other 2 weren't compared. RPBE has no dispersion term, so can put a state that dispersion binds, as it does a large adsorbed molecule, far too high. The methods' agreement is therefore also counted without it. A value “on a cluster” is a hybrid's on the slab, corrected to the named method on a cluster that is cut from it, and so isn't independent of that hybrid's. A relay comes back unchanged, so it can't change this energy. Any differences here only show which forms of the surface and the product each case's search found."], "members": [{"member": "H₂O", "note": "Its own record lists a doubt. The bond may stay as a dative one, so this is an addition across it.", "r²SCAN+rVV10": -0.07, "CCSD(T) on a cluster": 0.13, "HSE06-D3(BJ)": 0.09, "rev-vdW-DF2": 0.02, "RPBE": 0.52, "ωB97M-V on a cluster": 0.06}, {"member": "none", "note": "Its own record lists a doubt. The bond may stay as a dative one, so this is an addition across it. It's to the lowest product found. The path's own is +0.02 eV in r²SCAN+rVV10.", "r²SCAN+rVV10": -0.09, "HSE06-D3(BJ)": 0.07, "rev-vdW-DF2": 0.01, "RPBE": 0.47}], "agreement": {"margin": 0.03, "all methods but CCSD(T) on a cluster and RPBE and ωB97M-V on a cluster": {"on_each_member's_sign": {"agree": 0, "disagree": 2}, "on_each_pair's_order": {"agree": 0, "disagree": 0, "too_close_to_tell": 1}}, "all methods": {"on_each_member's_sign": {"agree": 0, "disagree": 2}, "on_each_pair's_order": {"agree": 0, "disagree": 0, "too_close_to_tell": 1}}, "HSE06-D3(BJ) against r²SCAN+rVV10": {"on_each_member's_sign": {"agree": 0, "disagree": 2}, "on_each_pair's_order": {"agree": 0, "disagree": 0, "too_close_to_tell": 1}, "mean_difference": 0.16, "mean_absolute_difference_as_percent_of_the_mean_size": 200.0, "mean_absolute_difference_in_changes_between_members_as_percent_of_their_mean_size": null}, "rev-vdW-DF2 against r²SCAN+rVV10": {"on_each_member's_sign": {"agree": 0, "disagree": 0, "too_close_to_tell": 2}, "on_each_pair's_order": {"agree": 0, "disagree": 0, "too_close_to_tell": 1}, "mean_difference": 0.095, "mean_absolute_difference_as_percent_of_the_mean_size": 118.8, "mean_absolute_difference_in_changes_between_members_as_percent_of_their_mean_size": null}, "RPBE against r²SCAN+rVV10": {"on_each_member's_sign": {"agree": 0, "disagree": 2}, "on_each_pair's_order": {"agree": 0, "disagree": 0, "too_close_to_tell": 1}, "mean_difference": 0.575, "mean_absolute_difference_as_percent_of_the_mean_size": 718.7, "mean_absolute_difference_in_changes_between_members_as_percent_of_their_mean_size": null}}}]}